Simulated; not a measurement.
{"formula": "YOF", "space_group": "R-3m", "property": "a dopant's or impurity's charge states, levels and formation energy", "of": {"defect": "Ce on Y's site"}, "series": ["Guests on Y's site in YOF (R-3m)", "Ce on Y's site in different crystals"], "results": {"r²SCAN": {"method": {"name": "r²SCAN supercell at one k-point, searched from several starting structures in PBEsol, corrected for its size, and set against HSE06's band edges, with the energies of the states that are stable or nearly so from a larger supercell of 132 atoms", "program": "VASP 6.6.1 for the supercells and the alignment of the band edges, and our DFT code for the host's permittivities, gap in HSE06 and competing phases, with our own scripts for the search, the relaxations and the size correction", "known_error": "Levels of a 4f shell weren't checked against measurement. In r²SCAN, Eu's lay 1.1 and 2.9 eV nearer the valence band, in two crystals, than an empirical model of spectra puts them. Formation energies were checked only for 8 interstitial 3d metals in Si, and were 0.43 eV (16%) from measured ones on average, and mostly too low.", "formation_energies": "They are VASP's, all lowered by 0.01 eV, which is our DFT code's difference from it on single points at a charge of +1, each with its own elements. That is because VASP's PAW files here are lighter. At a charge of −4 the shifted energy still lies about 0.10 eV above our DFT code's."}, "values": {"host_band_gap_in_HSE06_eV": 6.64, "stable_charges": [1, 0, -1], "further_charges_may_be_stable": true, "transition_levels": [{"charges": "+1/0", "above_valence_band_eV": 3.33, "below_conduction_band_eV": 3.31}, {"charges": "0/-1", "above_valence_band_eV": 6.04, "below_conduction_band_eV": 0.6}], "formation_energy_with_fermi_level_at_valence_band_top_eV": {"+1": -2.72, "0": 0.61, "-1": 6.65}, "formation_energy_with_fermi_level_in_mid_gap_eV": 0.6, "growth_for_these_energies": {"chemical_potentials_from_elements_at_0_K_eV": {"Ce": 0.0, "Y": 0.0}}, "unpaired_electrons": {"+1": 0, "0": 1, "-1": 2}}, "bader_charges": {"method": "Bader's partition of r²SCAN's density in our DFT code, on VASP's structures and spins, in units of e. They are usually much smaller than formal charges.", "doubt": "For this defect, or for many in silicon, our DFT code warned of the partition, or left some electrons in basins without a nucleus. So all these charges may be far off.", "by_the_cell's_charge": {"+1": {"guest": 2.46, "atom_that_it_replaces": 2.29, "nearest_neighbours": [{"element": "O", "count": 4, "mean_charge": -1.34, "in_the_perfect_crystal": -1.44}, {"element": "F", "count": 4, "mean_charge": -0.83, "in_the_perfect_crystal": -0.85}]}, "0": {"guest": 2.18, "atom_that_it_replaces": 2.29, "nearest_neighbours": [{"element": "O", "count": 4, "mean_charge": -1.42, "in_the_perfect_crystal": -1.44}, {"element": "F", "count": 4, "mean_charge": -0.84, "in_the_perfect_crystal": -0.85}]}, "−1": {"guest": 1.91, "atom_that_it_replaces": 2.29, "nearest_neighbours": [{"element": "O", "count": 4, "mean_charge": -1.44, "in_the_perfect_crystal": -1.44}, {"element": "F", "count": 4, "mean_charge": -0.85, "in_the_perfect_crystal": -0.85}]}, "−2": {"guest": 1.64, "atom_that_it_replaces": 2.29, "nearest_neighbours": [{"element": "O", "count": 4, "mean_charge": -1.44, "in_the_perfect_crystal": -1.44}, {"element": "F", "count": 4, "mean_charge": -0.85, "in_the_perfect_crystal": -0.85}]}, "−4": {"guest": 1.89, "atom_that_it_replaces": 2.29, "nearest_neighbours": [{"element": "O", "count": 4, "mean_charge": -1.45, "in_the_perfect_crystal": -1.44}, {"element": "F", "count": 4, "mean_charge": -0.86, "in_the_perfect_crystal": -0.85}]}}}, "second_code": {"method": "Our DFT code repeated the stable states in r²SCAN as single points on VASP's structures and spins, with its own PAW files and its own energies of the elements. It then searched each for a lower electronic state, with the spin free and the atoms held. The structures, the band edges, any change in a larger supercell and any hydrogen-like estimate are taken from the first calculation, so those aren't checked.", "levels_above_valence_band": {"(+1/0)": {"VASP_eV": 3.33, "dft_eV": 3.33, "difference_as_percent_of_the_gap": 0.0}, "(0/−1)": {"VASP_eV": 6.04, "dft_eV": 5.97, "difference_as_percent_of_the_gap": -0.9}}, "formation_energy_from_the_elements_in_mid_gap": {"VASP_eV": 0.61, "dft_eV": 0.6, "difference_as_percent": -1.8}, "search_by_charge": {"+1": "It found no state more than 0.05 eV lower.", "0": "It found no state more than 0.05 eV lower.", "−1": "It found no state more than 0.05 eV lower.", "−2": "It found no state more than 0.05 eV lower.", "−4": "It found no state more than 0.05 eV lower."}}, "g0w0": {"method": "Our DFT code ran G₀W₀ from r²SCAN, without spin–orbit coupling, on the host's own cell, with a k-mesh of 8×8×4, and on the defect's closed shells, with the supercell's 66 sites and one k-point. A closed shell's quasiparticle gives the level with the atoms held, and our own code corrects that for the cell's size, taking its charge as a point. VASP's energy of the relaxation that follows is added where an electron leaves, and subtracted where one arrives. A level that takes several electrons at once is the mean of its steps. These levels weren't converged in the cell's size or checked against measurements, and a d or f level can depend strongly on the functional from which G₀W₀ starts.", "host's_gap_eV": 7.62, "levels": {"(+1/0)": {"r²SCAN's_level_as_percent_of_HSE06's_gap": 50, "doubt": "Our DFT code warned of this quasiparticle, or it mixes several of r²SCAN's orbitals.", "G₀W₀'s_level_above_its_valence_band_eV": 3.19, "as_percent_of_its_gap": 42, "steps": [{"from_charge": 1, "to_charge": 0, "G₀W₀'s_level_with_the_atoms_held_eV": 4.39, "r²SCAN's_relaxation_energy_eV": 1.17, "change_in_a_larger_supercell_eV": -0.03}]}}}}, "HSE06": {"method": {"name": "HSE06 supercell at one k-point, with the atoms relaxed from where r²SCAN left them after a search in PBEsol, and corrected for its size, with r²SCAN's changes of energy in a larger supercell of 132 atoms", "program": "Our DFT code, after the semilocal runs in VASP 6.6.1, with our own scripts for the search, the relaxations and the size correction", "known_error": "Levels of a 4f shell weren't checked against measurement. In r²SCAN, Eu's lay 1.1 and 2.9 eV nearer the valence band, in two crystals, than an empirical model of spectra puts them."}, "values": {"host_band_gap_eV": 6.64, "stable_charges": null, "transition_levels": [{"charges": "+1/0", "above_valence_band_eV": 2.99, "below_conduction_band_eV": 3.65}, {"charges": "0/-1", "above_valence_band_eV": 6.13, "below_conduction_band_eV": 0.51}, {"charges": "-1/-2", "above_valence_band_eV": null, "below_conduction_band_eV": null}, {"charges": "-2/-4", "above_valence_band_eV": null, "below_conduction_band_eV": null}], "capture_of_a_carrier": {"charge_before": 1, "captures": "electron", "zero_phonon_line_eV": 3.65, "relaxation_energy_eV": 1.42, "mean_phonon_energy_meV": 71, "huang_rhys_factor": 19.9, "classical_barrier_to_nonradiative_capture_eV": 0.87, "emission_peak_if_radiative_eV": 2.23, "emission_width_at_300_K_eV": 0.8}}}, "DD-RSH-CAM": {"method": {"name": "DD-RSH-CAM supercell at one k-point, with the atoms relaxed from where r²SCAN left them after a search in PBEsol, and corrected for its size, with r²SCAN's changes of energy in a larger supercell of 132 atoms", "program": "Our DFT code, after the semilocal runs in VASP 6.6.1, with our own scripts for the search, the relaxations and the size correction", "known_error": "Levels of a 4f shell weren't checked against measurement. In r²SCAN, Eu's lay 1.1 and 2.9 eV nearer the valence band, in two crystals, than an empirical model of spectra puts them."}, "values": {"host_band_gap_eV": 8.52, "stable_charges": null, "transition_levels": [{"charges": "+1/0", "above_valence_band_eV": 4.13, "below_conduction_band_eV": 4.39}, {"charges": "0/-1", "above_valence_band_eV": 7.42, "below_conduction_band_eV": 1.1}, {"charges": "-1/-2", "above_valence_band_eV": null, "below_conduction_band_eV": null}, {"charges": "-2/-4", "above_valence_band_eV": null, "below_conduction_band_eV": null}, {"charges": "-4/-5", "above_valence_band_eV": null, "below_conduction_band_eV": null}], "capture_of_a_carrier": {"charge_before": 1, "captures": "electron", "zero_phonon_line_eV": 4.39, "relaxation_energy_eV": 1.66, "mean_phonon_energy_meV": 74, "huang_rhys_factor": 22.5, "classical_barrier_to_nonradiative_capture_eV": 1.13, "emission_peak_if_radiative_eV": 2.73, "emission_width_at_300_K_eV": 0.87}}}}, "formation_energy_from_the_elements_in_mid_gap": {"about": "The guest comes from its element at 0 K, and any atom that it replaces returns to its own, so no compound limits their chemical potentials. The Fermi level is in the middle of HSE06's gap, and each method has its own lowest charge there. The elements have r²SCAN's structures and magnetic orders in each method, but for weak moments and moves worth under 0.05 eV, and any change that r²SCAN found in a larger supercell is added in each. Unless it's noted otherwise, the r²SCAN and rev-vdW-DF2 values are VASP's, shifted by our DFT code's difference from it on single points in r²SCAN. The HSE06 value comes from the same code and supercells as its levels, with no dispersion forces. The rev-vdW-DF2 value comes from single points in VASP on r²SCAN's structures and spins, at each charge within 0.5 eV of the lowest in r²SCAN. HSE06's and rev-vdW-DF2's formation energies haven't been checked against measurements.", "r²SCAN": {"program": "VASP, shifted towards our DFT code", "charge": 1, "energy_eV": 0.6}, "HSE06": {"no_value": "It isn't settled in this method."}, "rev-vdW-DF2": {"program": "VASP, shifted towards our DFT code", "charge": 1, "energy_eV": 0.8}, "agreement": {"on_the_sign": "they agree", "spread_eV": 0.2, "spread_as_percent_of_the_mean_size": 29}}, "explaining_quantities": {"about": "These are for the first supercell, and the charges that came out stable, except those whose energy is only an estimate. Each functional relaxes from the last one's structure, and stops once it's predicted to gain under 8 meV more (16 in r²SCAN, after its first step), so distances may be a few hundredths of an Å off its own minimum, or still the last one's. One k-point can split bonds that should be equal, by as much as 6% for a soft centre in a narrow gap, and so a splitting of that size doesn't show a real distortion. A guest's move off its site may be false too. Orbitals are Kohn–Sham ones at the supercell's one k-point, which misses the band edges, and count from that functional's own valence-band top with no correction for the cell's charge, so they aren't transition levels. The nearest atoms needn't all be bonded.", "host_band_edges_on_r²SCAN's_structure_with_the_mean_potentials_aligned": {"r²SCAN": {"valence_band_top_eV": 0.0, "conduction_band_bottom_eV": 5.5}, "HSE06": {"valence_band_top_eV": -0.74, "conduction_band_bottom_eV": 5.89}}, "host_static_permittivity_in_r²SCAN_principal_values": [11.8, 12.6, 12.6], "r²SCAN": {"moments_and_shares": "within VASP's atomic spheres", "nearest_atoms_of_the_replaced_atom_Å": {"O": [2.26, 2.26, 2.26, 2.27], "F": [2.42, 2.43, 2.43, 2.43]}, "by_charge": {"+1": {"no_atom_moved_in_this_functional": true, "nearest_atoms_Å": {"O": [2.21, 2.21, 2.21, 2.24], "F": [2.44, 2.46, 2.46, 2.46]}, "guest_off_its_site_Å": 0.02, "largest_move_of_a_host_atom_Å": 0.06, "the_cell's_moment_μB": 0, "highest_filled_orbital": {"eV": -0.05, "percent_on_the_guest": 1}, "lowest_empty_orbital": {"eV": 2.22, "percent_on_the_guest": 96}}, "0": {"no_atom_moved_in_this_functional": true, "nearest_atoms_Å": {"O": [2.33, 2.33, 2.33, 2.35], "F": [2.48, 2.49, 2.49, 2.5]}, "guest_off_its_site_Å": 0.02, "largest_move_of_a_host_atom_Å": 0.09, "the_cell's_moment_μB": 1, "moment_on_the_guest_μB": 0.94, "highest_filled_orbital": {"eV": 4.03, "percent_on_the_guest": 97}, "lowest_empty_orbital": {"eV": 5.05, "percent_on_the_guest": 94}}, "-1": {"nearest_atoms_Å": {"O": [2.36, 2.36, 2.37, 2.4], "F": [2.5, 2.53, 2.54, 2.55]}, "guest_off_its_site_Å": 0.07, "largest_move_of_a_host_atom_Å": 0.15, "the_cell's_moment_μB": 2, "moment_on_the_guest_μB": 1.11, "highest_filled_orbital": {"eV": 4.65, "percent_on_the_guest": 51}, "lowest_empty_orbital": {"eV": 5.35, "percent_on_the_guest": 90}}, "-2": {"is_settled": false, "nearest_atoms_Å": {"O": [2.33, 2.36, 2.37, 2.44], "F": [2.51, 2.53, 2.56, 2.57]}, "guest_off_its_site_Å": 0.11, "largest_move_of_a_host_atom_Å": 0.18, "the_cell's_moment_μB": 1, "moment_on_the_guest_μB": 1.01, "highest_filled_orbital": {"eV": 4.66, "percent_on_the_guest": 12}, "lowest_empty_orbital": {"eV": 5.5, "percent_on_the_guest": 85}}, "-4": {"is_settled": false, "nearest_atoms_Å": {"O": [2.34, 2.39, 2.39, 2.4], "F": [2.5, 2.53, 2.54, 2.56]}, "guest_off_its_site_Å": 0.1, "largest_move_of_a_host_atom_Å": 0.22, "the_cell's_moment_μB": 1, "moment_on_the_guest_μB": 1.01, "highest_filled_orbital": {"eV": 4.63, "percent_on_the_guest": 32}, "lowest_empty_orbital": {"eV": 5.32, "percent_on_the_guest": 92}}}}, "HSE06": {"moments_and_shares": "Hirshfeld's and Voronoi's, in our DFT code", "nearest_atoms_of_the_replaced_atom_Å": {"O": [2.26, 2.26, 2.26, 2.26], "F": [2.43, 2.43, 2.43, 2.43]}, "by_charge": {"+1": {"is_settled": false, "nearest_atoms_Å": {"O": [2.19, 2.19, 2.19, 2.2], "F": [2.46, 2.47, 2.47, 2.47]}, "guest_off_its_site_Å": 0.04, "largest_move_of_a_host_atom_Å": 0.06, "the_cell's_moment_μB": 0, "highest_filled_orbital": {"eV": -0.05, "percent_on_the_guest": 0}, "lowest_empty_orbital": {"eV": 4.04, "percent_on_the_guest": 93}}, "0": {"is_settled": false, "nearest_atoms_Å": {"O": [2.34, 2.35, 2.35, 2.36], "F": [2.48, 2.5, 2.5, 2.5]}, "guest_off_its_site_Å": 0.04, "largest_move_of_a_host_atom_Å": 0.09, "the_cell's_moment_μB": 1, "moment_on_the_guest_μB": 0.99, "highest_filled_orbital": {"eV": 2.89, "percent_on_the_guest": 95}, "lowest_empty_orbital": {"eV": 6.69, "percent_on_the_guest": 4}}, "-1": {"is_settled": false, "nearest_atoms_Å": {"O": [2.34, 2.34, 2.34, 2.41], "F": [2.49, 2.52, 2.54, 2.55]}, "guest_off_its_site_Å": 0.08, "largest_move_of_a_host_atom_Å": 0.14, "the_cell's_moment_μB": 2, "moment_on_the_guest_μB": 1.16, "highest_filled_orbital": {"eV": 5.11, "percent_on_the_guest": 12}, "lowest_empty_orbital": {"eV": 6.55, "percent_on_the_guest": 6}}, "-2": {"is_settled": false, "nearest_atoms_Å": {"O": [2.34, 2.34, 2.35, 2.46], "F": [2.49, 2.54, 2.57, 2.57]}, "guest_off_its_site_Å": 0.13, "largest_move_of_a_host_atom_Å": 0.18, "the_cell's_moment_μB": 1, "moment_on_the_guest_μB": 1.0, "highest_filled_orbital": {"eV": 5.15, "percent_on_the_guest": 10}, "lowest_empty_orbital": {"eV": 6.8, "percent_on_the_guest": 3}}, "-4": {"is_settled": false, "nearest_atoms_Å": {"O": [2.32, 2.36, 2.36, 2.42], "F": [2.49, 2.52, 2.54, 2.56]}, "guest_off_its_site_Å": 0.11, "largest_move_of_a_host_atom_Å": 0.2, "the_cell's_moment_μB": 1, "moment_on_the_guest_μB": 1.0, "highest_filled_orbital": {"eV": 5.15, "percent_on_the_guest": 4}, "lowest_empty_orbital": {"eV": 6.9, "percent_on_the_guest": 7}}}}, "DD-RSH-CAM": {"moments_and_shares": "Hirshfeld's and Voronoi's, in our DFT code", "nearest_atoms_of_the_replaced_atom_Å": {"O": [2.26, 2.26, 2.26, 2.26], "F": [2.43, 2.43, 2.43, 2.43]}, "by_charge": {"+1": {"is_settled": false, "nearest_atoms_Å": {"O": [2.18, 2.18, 2.18, 2.2], "F": [2.46, 2.46, 2.47, 2.47]}, "guest_off_its_site_Å": 0.04, "largest_move_of_a_host_atom_Å": 0.07, "the_cell's_moment_μB": 0, "highest_filled_orbital": {"eV": -0.05, "percent_on_the_guest": 0}, "lowest_empty_orbital": {"eV": 7.45, "percent_on_the_guest": 84}}, "0": {"is_settled": false, "nearest_atoms_Å": {"O": [2.34, 2.35, 2.35, 2.36], "F": [2.49, 2.49, 2.49, 2.5]}, "guest_off_its_site_Å": 0.04, "largest_move_of_a_host_atom_Å": 0.1, "the_cell's_moment_μB": 1, "moment_on_the_guest_μB": 0.99, "highest_filled_orbital": {"eV": 1.46, "percent_on_the_guest": 91}, "lowest_empty_orbital": {"eV": 8.55, "percent_on_the_guest": 4}}, "-1": {"is_settled": false, "nearest_atoms_Å": {"O": [2.36, 2.36, 2.36, 2.4], "F": [2.5, 2.52, 2.53, 2.54]}, "guest_off_its_site_Å": 0.07, "largest_move_of_a_host_atom_Å": 0.15, "the_cell's_moment_μB": 2, "moment_on_the_guest_μB": 1.16, "highest_filled_orbital": {"eV": 5.77, "percent_on_the_guest": 11}, "lowest_empty_orbital": {"eV": 8.4, "percent_on_the_guest": 7}}, "-2": {"is_settled": false, "nearest_atoms_Å": {"O": [2.35, 2.36, 2.37, 2.45], "F": [2.5, 2.54, 2.55, 2.56]}, "guest_off_its_site_Å": 0.11, "largest_move_of_a_host_atom_Å": 0.2, "the_cell's_moment_μB": 1, "moment_on_the_guest_μB": 1.0, "highest_filled_orbital": {"eV": 5.84, "percent_on_the_guest": 10}, "lowest_empty_orbital": {"eV": 8.69, "percent_on_the_guest": 4}}, "-4": {"is_settled": false, "nearest_atoms_Å": {"O": [2.34, 2.38, 2.39, 2.4], "F": [2.5, 2.53, 2.53, 2.55]}, "guest_off_its_site_Å": 0.09, "largest_move_of_a_host_atom_Å": 0.21, "the_cell's_moment_μB": 1, "moment_on_the_guest_μB": 1.0, "highest_filled_orbital": {"eV": 5.86, "percent_on_the_guest": 5}, "lowest_empty_orbital": {"eV": 8.82, "percent_on_the_guest": 8}}, "-5": {"is_settled": false, "nearest_atoms_Å": {"O": [2.4, 2.4, 2.42, 2.43], "F": [2.54, 2.54, 2.57, 2.59]}, "guest_off_its_site_Å": 0.11, "largest_move_of_a_host_atom_Å": 0.28, "the_cell's_moment_μB": 2, "moment_on_the_guest_μB": 1.17, "highest_filled_orbital": {"eV": 5.98, "percent_on_the_guest": 10}, "lowest_empty_orbital": {"eV": 8.51, "percent_on_the_guest": 10}}}}}, "structure": {"host": {"relaxed_in": "r²SCAN", "relaxed_by": "our DFT code", "cell": {"a": 3.796, "c": 18.899}, "sites": [["Y", "6c", 0, 0, 0.2415], ["O", "6c", 0, 0, 0.1213], ["F", "6c", 0, 0, 0.3695]], "starting_structure": "a measured one from the Crystallography Open Database"}, "defect_in_r²SCAN": {"supercell_vectors_Å": [[7.592, -6.575, 0.0], [-7.592, -2.192, 6.3], [-1.898, -7.671, -6.3]], "the_16_nearest_atoms_from_the_guest_by_charge_Å": {"+1": [["O", 0.0, -2.14, -0.53], ["O", 1.85, 1.08, -0.54], ["O", -1.86, 1.08, -0.54], ["O", 0.0, 0.0, -2.24], ["F", 0.0, 0.0, 2.44], ["F", -1.92, -1.11, 1.06], ["F", 1.93, -1.11, 1.07], ["F", 0.0, 2.22, 1.06], ["Y", 0.0, -2.22, -2.85], ["Y", 1.92, 1.12, -2.85], ["Y", -1.93, 1.12, -2.86], ["Y", -3.82, -0.01, 0.02], ["Y", 3.82, -0.01, 0.03], ["Y", -1.89, 3.32, 0.02], ["Y", -1.93, -3.3, 0.03], ["Y", 1.9, 3.32, 0.01]], "0": [["O", -1.95, 1.12, -0.6], ["O", 0.0, -2.25, -0.6], ["O", 1.95, 1.12, -0.6], ["O", 0.0, 0.0, -2.35], ["F", 0.0, 0.0, 2.48], ["F", -1.95, -1.13, 1.06], ["F", 0.0, 2.25, 1.06], ["F", 1.95, -1.13, 1.07], ["Y", -1.91, 1.1, -2.87], ["Y", 0.0, -2.21, -2.87], ["Y", 1.91, 1.1, -2.87], ["Y", -3.81, 0.0, -0.03], ["Y", 1.91, 3.3, -0.03], ["Y", 3.81, 0.0, -0.02], ["Y", -1.9, 3.3, -0.03], ["Y", -1.91, -3.3, -0.02]], "-1": [["O", 2.04, 1.06, -0.53], ["O", -2.04, 1.05, -0.54], ["O", -0.01, -0.14, -2.36], ["O", -0.01, -2.33, -0.56], ["F", -0.01, 2.22, 1.16], ["F", -0.01, -0.05, 2.53], ["F", 1.95, -1.19, 1.1], ["F", -1.96, -1.19, 1.1], ["Y", 1.86, 1.07, -2.79], ["Y", -1.87, 1.06, -2.79], ["Y", 0.0, -2.3, -2.83], ["Y", 1.85, 3.22, -0.02], ["Y", -1.86, 3.22, -0.02], ["Y", 3.83, -0.08, 0.02], ["Y", -3.84, -0.07, 0.03], ["Y", -1.9, -3.35, 0.03]], "-2, not settled": [["O", -2.06, 0.98, -0.48], ["O", 2.09, 0.99, -0.48], ["O", 0.01, -0.23, -2.36], ["O", 0.02, -2.38, -0.53], ["F", 0.01, 2.19, 1.21], ["F", 0.01, -0.08, 2.53], ["F", -1.94, -1.23, 1.12], ["F", 1.96, -1.22, 1.12], ["Y", -1.8, 1.06, -2.74], ["Y", 1.84, 1.06, -2.73], ["Y", -1.8, 3.16, -0.03], ["Y", 1.83, 3.15, -0.03], ["Y", 0.02, -2.35, -2.81], ["Y", -3.84, -0.12, 0.05], ["Y", 3.86, -0.13, 0.04], ["Y", -1.87, -3.38, 0.06]], "-4, not settled": [["O", -0.15, -2.28, -0.5], ["O", -0.19, 0.07, -2.38], ["O", 1.94, 1.32, -0.45], ["O", -2.03, 1.16, -0.54], ["F", 1.9, -1.08, 1.21], ["F", -0.06, 0.06, 2.53], ["F", -2.0, -1.07, 1.15], ["F", -0.08, 2.29, 1.12], ["Y", 1.84, 1.02, -2.71], ["Y", 0.01, -2.13, -2.76], ["Y", 1.84, -3.12, -0.01], ["Y", 3.64, -0.02, -0.05], ["Y", -1.98, 1.21, -2.83], ["Y", -1.95, 3.3, 0.04], ["Y", -1.97, -3.31, 0.06], ["Y", 1.86, 3.42, 0.06]]}}}, "notes": {"on all the methods": ["Charges from +1 to −5 were calculated, in a supercell of 66 atoms whose images lie 10.0 Å apart. There, at one mean-value k-point, away from Γ, VASP relaxed 101 defect structures with PBEsol, and then, with r²SCAN, the best at each charge that the defect held. A relaxation stops, often at its first step in the second functional, once it is predicted to gain under 4 meV more in the first or 8 meV in the second (16 after its first step), and that gain is counted. One that runs out of steps may have up to 50 meV left. The size correction (after Kumagai and Oba) uses a static permittivity of 11.8 to 12.6 by axis. Of the structures in PBEsol, 56 began from random distortions, at charges of +1, 0, −1, −2, −3 and −4. Where PBEsol left other forms near the best there, the lowest few were relaxed in r²SCAN too. That stage, with its finds carried to nearby charges, lowered the first supercell's own state by 0.08 eV at −4 and 0.73 eV at −5. Since the first supercell's size can decide between close structures, one more of them, at a charge of −3, was relaxed in r²SCAN in a larger one too. No clearly lower state came of that.", "Only the nearest neighbours are listed, so longer bonds may be left out.", "Every value leaves out spin–orbit coupling, which in r²SCAN hardly changes the host's gap.", "The host was relaxed with its symmetry kept. On a coarser k-mesh that both codes took, VASP's gap with the supercell's PAW files differs from our DFT code's in HSE06 by −0.002 eV (+0.0%), and in DD-RSH-CAM by +0.013 eV (+0.2%).", "DD-RSH-CAM's share of exact exchange comes from the electronic permittivity in r²SCAN, and wasn't made self-consistent. Fitted to the screening in the random-phase approximation on r²SCAN's bands, its inverse range is 1.47 Å⁻¹.", "The search can still miss a lower structure. In 91 settled defects of a random sample, twelve further random starting structures at each charge that they held lowered the least energy at some Fermi level by over 0.1 eV in 11, in r²SCAN's first supercell. The median of those falls was 0.4 eV (17% of the gap), and the largest 1.9 eV. Counting unstable charges too, 27 of 424 states fell by over 0.1 eV. This record's values include no such further random structures.", "At a charge of −4, the stage with random starts replaced the search's earlier state, for a gain of under 0.5 eV. That earlier state didn't go on to any larger supercell or hybrid, where it could be the lower. ", "To scale any error here, 0.1 eV is 1.5% of this crystal's gap in HSE06. The tests and other runs of ours that the methods' notes cite mostly used earlier builds of the programs."], "on r²SCAN": ["Aligned by the mean electrostatic potential, HSE06's valence-band top lies 0.74 eV below r²SCAN's, and its conduction-band bottom 0.39 eV above r²SCAN's, whose gap is 5.50 eV with the supercell's settings. Unless it is said below, a deep level stays put while those edges move, so its depth changes by that edge's shift.", "With r²SCAN, VASP also relaxed the states that are stable or nearly so in a larger supercell, of 132 atoms whose images lie 12.8 Å apart, and corrected them likewise. That changed their energies by +0.03 eV at +1, 0.00 eV at 0, 0.00 eV at −1, +0.10 eV at −2, +0.12 eV at −3 and +0.02 eV at −4. The results include those changes, while the structures and the relaxation that follows a capture are the first cell's. Any other charge takes the change of the nearest one that was repeated. Counting from the valence-band top, the first cell alone gave (+1/0) at 3.37 eV; (0/−1) at 6.03 eV; (−1/−2) at 6.20 eV; (−2/−4) at 6.54 eV. Not all of that is settled.", "At a charge of +1, it has 4 O at 2.21 to 2.24 Å and 4 F at 2.44 to 2.46 Å, where Y had 4 O at 2.26 Å and 4 F at 2.43 Å. At a charge of 0, with one unpaired electron and 97% of the atoms' spin on one Ce, it has 4 O at 2.33 Å and 4 F at 2.49 Å, where Y had 4 O at 2.26 Å and 4 F at 2.43 Å. At a charge of −1, with two unpaired electrons and 70% of the atoms' spin on one Ce, it has 4 O at 2.36 to 2.40 Å and 4 F at 2.50 to 2.55 Å, where Y had 4 O at 2.26 Å and 4 F at 2.43 Å. At a charge of −2, with one unpaired electron and 94% of the atoms' spin on one Ce, it has 4 O at 2.33 to 2.44 Å and 4 F at 2.51 to 2.57 Å, where Y had 4 O at 2.26 Å and 4 F at 2.43 Å. At a charge of −4, with one unpaired electron and 93% of the atoms' spin on one Ce, it has 4 O at 2.34 to 2.40 Å and 4 F at 2.50 to 2.56 Å, where Y had 4 O at 2.26 Å and 4 F at 2.43 Å.", "Of that relaxation, 0.46 eV is the correction for the cell's size, mostly for the ions' polarisation beyond it. The motion and its forces are only those within the cell. By the forces that set off that motion, the phonons' mean energy is 62 meV, and so the Huang–Rhys factor is 17. That makes the band 0.61 eV wide at half its height in the cold, and 0.66 eV at 300 K. The two states' parabolas cross 1.2 eV up, which is the classical barrier to capture without light. Any error in HSE06's gap passes into these energies. Stiff modes rule the phonons' mean energy, so the Huang–Rhys factor is a lower bound. This isn't the light of a transition within Ce's own d or f shells, which wasn't calculated. The hole is taken from its band's edge, though by this method it first traps itself in this crystal, by 0.97 eV, which would lower the zero-phonon line by as much. In our tests of an earlier version of this method in GaN, emission peaks were 0.15 to 0.9 eV too low, or 4 to 26% of its gap.", "Where Ce has a partly filled d or f shell, its levels are less sure, since r²SCAN misplaces such a shell. Spin–orbit coupling is left out, though it is strong in the f shell of Ce.", "At a charge of −2, but for the move of the conduction-band bottom to HSE06's, electrons are bound hardly more deeply than in the perfect crystal, if at all, and may lie on the host. So that charge isn't counted. At a charge of −4, but for the move of the conduction-band bottom to HSE06's, electrons are bound hardly more deeply than in the perfect crystal, if at all, and may lie on the host. So that charge isn't counted. Whether a charge more negative than −1 is stable isn't known, since that turns on an energy that this method can't give.", "These numbers aren't settled, and are only for information. With the Fermi level at the valence-band top, the formation energy came out at 12.95 eV at a charge of −2, 19.59 eV at −3, 25.95 eV at −4 and 32.96 eV at −5. Counted from the valence-band top, the runs put the level (−1/−2) at 6.29 eV and the level (−2/−4) at 6.50 eV.", "By this method, the last electron at a charge of −1 is bound hardly more deeply, if at all, than one that traps itself in the perfect crystal, which gains perhaps 0.66 eV with its self-interaction avoided. So it may belong or pass to the host, and that charge may not be stable. HSE06 often makes so wide a gap too narrow, by a few tenths of an eV or, in the widest, by over 2 eV, so levels may lie further from one edge or both than is given, and one just inside the true gap may be missed. The edges' error also passes into the formation energies of charged states, and of those with a shallow or localised carrier.", "The formation energies count from the elements at 0 K, and not from a real growth, since a compound that limits that is held out so that predictions can be checked on it. So they don't tell how readily the defect forms, and may be below zero."], "on HSE06": ["Our DFT code then relaxed the perfect cell and ten of the defect's structures in HSE06, on the same lattice. The perfect cell's atoms moved by up to 0.01 Å, which gained 0.02 eV, and the defect's structures were given the same moves beforehand. The valence-band top and the gap of 6.64 eV are HSE06's by our DFT code for the crystal's own cell, whose atoms were relaxed likewise, but on a k-mesh and with its symmetry kept. That hardly changed the gap.", "The study in r²SCAN has these doubts. At a charge of −2, but for the move of the conduction-band bottom to HSE06's, electrons are bound hardly more deeply than in the perfect crystal, if at all, and may lie on the host. So that charge isn't counted. At a charge of −4, but for the move of the conduction-band bottom to HSE06's, electrons are bound hardly more deeply than in the perfect crystal, if at all, and may lie on the host. So that charge isn't counted. Whether a charge more negative than −1 is stable isn't known, since that turns on an energy that this method can't give. The hybrid started only from its structures, so a level beside a charge of −2 and −4 isn't settled here either.", "At each structure's end our DFT code searched for a lower electronic state, with the net spin free. The atoms were held in that search, so it can miss a state that is lower only once they have moved. For the states that count it found none more than 0.03 eV lower.", "With r²SCAN, VASP also relaxed the states that are stable or nearly so in a larger supercell, of 132 atoms whose images lie 12.8 Å apart, and corrected them likewise. That changed their energies by +0.03 eV at +1, 0.00 eV at 0, 0.00 eV at −1, +0.10 eV at −2, +0.12 eV at −3 and +0.02 eV at −4. HSE06 wasn't run in that cell, and its energies at those charges are given the same changes. Any other charge takes the change of the nearest one that was repeated.", "As the Fermi level rises through the gap, the defect's charge seems to go from +1 to 0, then −1, then −2, then −4. (+1/0) lies 2.99 eV above the valence-band top and 3.65 eV below the conduction-band bottom. (0/−1) lies 6.13 eV above the valence-band top and 0.51 eV below the conduction-band bottom. (−1/−2) isn't settled, and came out 6.35 eV above the valence-band top and 0.29 eV below the conduction-band bottom. (−2/−4) isn't settled, and came out 6.55 eV above the valence-band top and 0.09 eV below the conduction-band bottom. It takes more than one electron at once, but there the charge −3 lies 0.09 eV higher, so near that a negative U isn't shown.", "Not all of that study's levels are settled.", "At a charge of +1, it has 4 O at 2.19 Å and 4 F at 2.47 Å, where Y had 4 O at 2.26 Å and 4 F at 2.43 Å. At a charge of 0, with one unpaired electron and 98% of the atoms' spin on one Ce, it has 4 O at 2.35 Å and 4 F at 2.50 Å, where Y had 4 O at 2.26 Å and 4 F at 2.43 Å. At a charge of −1, with two unpaired electrons and 58% of the atoms' spin on one Ce, it has 4 O at 2.34 to 2.41 Å and 4 F at 2.49 to 2.55 Å, where Y had 4 O at 2.26 Å and 4 F at 2.43 Å. At a charge of −2, with one unpaired electron and 98% of the atoms' spin on one Ce, it has 4 O at 2.34 to 2.46 Å and 4 F at 2.49 to 2.57 Å, where Y had 4 O at 2.26 Å and 4 F at 2.43 Å. At a charge of −4, with one unpaired electron and 98% of the atoms' spin on one Ce, it has 4 O at 2.32 to 2.42 Å and 4 F at 2.49 to 2.56 Å, where Y had 4 O at 2.26 Å and 4 F at 2.43 Å.", "The defect's own relaxation in HSE06 gained 0.01 eV at +1, 0.01 eV at 0, 0.02 eV at −1, 0.02 eV at −2, 0.18 eV at −3, 0.03 eV at −4 and 0.02 eV at −5.", "At a charge of +1 the defect can capture an electron from the conduction-band bottom, which frees 3.65 eV. The atoms then move, by 1.7 amu^½ Å in mass-weighted distance, and give 1.42 eV to phonons, so the emission peaks at 2.23 eV. Of that relaxation, 0.47 eV is the correction for the cell's size, mostly for the ions' polarisation beyond it. The motion and its forces are only those within the cell. By the forces that set off that motion, the phonons' mean energy is 71 meV, and so the Huang–Rhys factor is 20. That makes the band 0.75 eV wide at half its height in the cold, and 0.80 eV at 300 K. The two states' parabolas cross 0.87 eV up, which is the classical barrier to capture without light. Any error in HSE06's gap passes into these energies. Stiff modes rule the phonons' mean energy, so the Huang–Rhys factor is a lower bound. This isn't the light of a transition within Ce's own d or f shells, which wasn't calculated. This hybrid's light, as it's calculated here, wasn't checked against measurement.", "Where Ce has a partly filled d or f shell, its levels are less sure, since its starting structures and spins come from semilocal functionals, and a hybrid too can misplace such a shell. Spin–orbit coupling is left out, though it is strong in the f shell of Ce. That near the conduction-band bottom, and at so high a charge, (−1/−2) and (−2/−4) may not lie in the gap at all, given the error of the correction for the cell's size.", "In the study in r²SCAN, the last electron at a charge of −1 is bound hardly more deeply, if at all, than one that traps itself in the perfect crystal, which gains perhaps 0.66 eV with its self-interaction avoided. So it may belong or pass to the host, and that charge may not be stable. HSE06 often makes so wide a gap too narrow, by a few tenths of an eV or, in the widest, by over 2 eV, so levels may lie further from one edge or both than is given, and one just inside the true gap may be missed."], "on DD-RSH-CAM": ["Our DFT code then relaxed the perfect cell and ten of the defect's structures in DD-RSH-CAM, on the same lattice. The perfect cell's atoms moved by up to 0.01 Å, which gained 0.02 eV, and the defect's structures were given the same moves beforehand. The valence-band top and the gap of 8.52 eV are DD-RSH-CAM's by our DFT code for the crystal's own cell, whose atoms were relaxed likewise, but on a k-mesh and with its symmetry kept. That hardly changed the gap. DD-RSH-CAM's share of exact exchange falls from 100% at short range to 31% at long range, which is the inverse of the crystal's electronic permittivity, and is half way between at 0.3 Å.", "The study in r²SCAN has these doubts. At a charge of −2, but for the move of the conduction-band bottom to HSE06's, electrons are bound hardly more deeply than in the perfect crystal, if at all, and may lie on the host. So that charge isn't counted. At a charge of −4, but for the move of the conduction-band bottom to HSE06's, electrons are bound hardly more deeply than in the perfect crystal, if at all, and may lie on the host. So that charge isn't counted. Whether a charge more negative than −1 is stable isn't known, since that turns on an energy that this method can't give. The hybrid started only from its structures, so a level beside a charge of −2 and −4 isn't settled here either.", "At each structure's end our DFT code searched for a lower electronic state, with the net spin free. The atoms were held in that search, so it can miss a state that is lower only once they have moved. For the states that count it found none more than 0.03 eV lower.", "With r²SCAN, VASP also relaxed the states that are stable or nearly so in a larger supercell, of 132 atoms whose images lie 12.8 Å apart, and corrected them likewise. That changed their energies by +0.03 eV at +1, 0.00 eV at 0, 0.00 eV at −1, +0.10 eV at −2, +0.12 eV at −3 and +0.02 eV at −4. DD-RSH-CAM wasn't run in that cell, and its energies at those charges are given the same changes. Any other charge takes the change of the nearest one that was repeated.", "As the Fermi level rises through the gap, the defect's charge seems to go from +1 to 0, then −1, then −2, then −4, then −5. (+1/0) lies 4.13 eV above the valence-band top and 4.39 eV below the conduction-band bottom. (0/−1) lies 7.42 eV above the valence-band top and 1.10 eV below the conduction-band bottom. (−1/−2) isn't settled, and came out 7.63 eV above the valence-band top and 0.89 eV below the conduction-band bottom. (−2/−4) isn't settled, and came out 7.86 eV above the valence-band top and 0.66 eV below the conduction-band bottom. It takes more than one electron at once, but there the charge −3 lies 0.06 eV higher, so near that a negative U isn't shown. (−4/−5) isn't settled, and came out 8.34 eV above the valence-band top and 0.19 eV below the conduction-band bottom.", "That puts (+1/0) 3.30 eV, (0/−1) 0.60 eV, (−1/−2) 0.34 eV and (−2/−4) 0.14 eV below HSE06's conduction-band bottom. Not all of that study's levels are settled.", "At a charge of +1, it has 4 O at 2.18 Å and 4 F at 2.46 Å, where Y had 4 O at 2.26 Å and 4 F at 2.43 Å. At a charge of 0, with one unpaired electron and 98% of the atoms' spin on one Ce, it has 4 O at 2.35 Å and 4 F at 2.49 Å, where Y had 4 O at 2.26 Å and 4 F at 2.43 Å. At a charge of −1, with two unpaired electrons and 58% of the atoms' spin on one Ce, it has 4 O at 2.36 to 2.40 Å and 4 F at 2.50 to 2.54 Å, where Y had 4 O at 2.26 Å and 4 F at 2.43 Å. At a charge of −2, with one unpaired electron and 98% of the atoms' spin on one Ce, it has 4 O at 2.35 to 2.45 Å and 4 F at 2.50 to 2.56 Å, where Y had 4 O at 2.26 Å and 4 F at 2.43 Å. At a charge of −4, with one unpaired electron and 98% of the atoms' spin on one Ce, it has 4 O at 2.34 to 2.40 Å and 4 F at 2.50 to 2.55 Å, where Y had 4 O at 2.26 Å and 4 F at 2.43 Å.", "The defect's own relaxation in DD-RSH-CAM gained 0.03 eV at +1, 0.02 eV at 0, 0.02 eV at −1, 0.04 eV at −2, 0.23 eV at −3, 0.04 eV at −4 and 0.05 eV at −5.", "At a charge of +1 the defect can capture an electron from the conduction-band bottom, which frees 4.39 eV. The atoms then move, by 1.9 amu^½ Å in mass-weighted distance, and give 1.66 eV to phonons, so the emission peaks at 2.73 eV. Of that relaxation, 0.50 eV is the correction for the cell's size, mostly for the ions' polarisation beyond it. The motion and its forces are only those within the cell. By the forces that set off that motion, the phonons' mean energy is 74 meV, and so the Huang–Rhys factor is 22. That makes the band 0.82 eV wide at half its height in the cold, and 0.87 eV at 300 K. The two states' parabolas cross 1.1 eV up, which is the classical barrier to capture without light. Any error in DD-RSH-CAM's gap passes into these energies. Stiff modes rule the phonons' mean energy, so the Huang–Rhys factor is a lower bound. This isn't the light of a transition within Ce's own d or f shells, which wasn't calculated. This hybrid's light, as it's calculated here, wasn't checked against measurement.", "Where Ce has a partly filled d or f shell, its levels are less sure, since its starting structures and spins come from semilocal functionals, and a hybrid too can misplace such a shell. Spin–orbit coupling is left out, though it is strong in the f shell of Ce. That near the conduction-band bottom, and at so high a charge, (−4/−5) may not lie in the gap at all, given the error of the correction for the cell's size. At a charge of −5 the correction for the cell's size is 2.9 eV. It takes the charge as a point, and hasn't been tested here at so high a charge, so what rests on that state is less sure than usual.", "In the study in r²SCAN, the last electron at a charge of −1 is bound hardly more deeply, if at all, than one that traps itself in the perfect crystal, which gains perhaps 0.66 eV with its self-interaction avoided. So it may belong or pass to the host, and that charge may not be stable. In our tests on oxides of Zn, Cd or main-group metals, DD-RSH-CAM's gap was usually wider than the measured one, in nine of them by 0.7 eV on average. So this gap may be too wide, and levels may lie nearer one edge or both than is given."]}, "run_times": ["HSE06 single point, with a search for lower states, in our DFT code, 2 runs (66 atoms): 251 to 1,495 s each on 8 vCPUs (AMD EPYC).", "HSE06 relaxation, with a search for lower states, in our DFT code, 11 runs (66 atoms): 174 to 13,806 s each on 8 vCPUs (AMD EPYC, Intel Xeon).", "HSE06 band edges of the host in our DFT code (6 atoms): 12 s on 16 vCPUs (AMD EPYC).", "HSE06 relaxation of the host's own cell in our DFT code (6 atoms): 43 s on 8 vCPUs (AMD EPYC).", "HSE06 band edges of the host in our DFT code (6 atoms): 22 s on 8 vCPUs (AMD EPYC).", "DD-RSH-CAM single point, with a search for lower states, in our DFT code, 2 runs (66 atoms): 415 to 3,140 s each on 8 vCPUs (AMD EPYC).", "DD-RSH-CAM relaxation, with a search for lower states, in our DFT code, 11 runs (66 atoms): 368 to 19,587 s each on 8 vCPUs (AMD EPYC, Intel Xeon).", "DD-RSH-CAM band edges of the host in our DFT code (6 atoms): 27 s on 16 vCPUs (AMD EPYC).", "DD-RSH-CAM relaxation of the host's own cell in our DFT code (6 atoms): 59 s on 8 vCPUs (AMD EPYC).", "DD-RSH-CAM band edges of the host in our DFT code (6 atoms): 104 s on 8 vCPUs (Intel Xeon).", "HSE06 single point of a reference in our DFT code, 2 runs (1 to 2 atoms): 25 to 32 s each on 8 vCPUs (AMD EPYC).", "r²SCAN single point, with a search for lower states, in our DFT code, 6 runs (66 atoms): 31 to 257 s each on 8 vCPUs (AMD EPYC, Intel Xeon).", "r²SCAN single point of a reference in our DFT code, 2 runs (1 to 2 atoms): 7 to 18 s each on 8 vCPUs (AMD EPYC, Intel Xeon).", "G₀W₀ of the host in our DFT code (6 atoms): 42 s on 16 vCPUs (AMD EPYC).", "G₀W₀ of a doped supercell in our DFT code (66 atoms): 42 s on 16 vCPUs (AMD EPYC)."]}